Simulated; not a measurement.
{"material": "amorphous Sb₁₀Se₉₀", "family": "infrared chalcogenide glasses", "design": {"base": "Se", "second": "Sb", "second_percent": 10, "third": null, "third_percent": 0, "fourth": null, "fourth_percent": 0}, "nominal_atomic_percent": {"Sb": 10.0, "Se": 90.0}, "method": "One cell of this glass, which learned potentials quenched from the melt and DFT then relaxed. One cell's values scatter about the glass's. The melts were cooled under a load, which was chosen to bring six trial glasses near their measured densities. So fast a quench leaves more disorder than a real glass has, and the composition may really crystallise or unmix. VASP then calculated the cells in r²SCAN+rVV10 at one k-point, without spin. A cell counts as relaxed if no force is over 0.15 eV/Å. A learned potential proposes how the ions follow a strain or a field, and directions in which it slides are pinned. That can leave one cell's modulus a fifth too high. The moduli are Voigt's averages, an upper bound. Neighbours are counted within 0.4 Å of the sum of their covalent radii but not across four-membered rings, and their means are over the atoms. The mean bond length averages each kind of bond's median. The formation energy is from the elements' crystals and molecules, whose runs had their own cutoff and k-meshes, with no correction. The electrons' responses are plain r²SCAN's. The spectrum is of independent electrons on a finer mesh, with the empty bands raised by HSE06's shift. Tauc's line is fitted where α is 100,000 to 400,000 per cm. The index is at 1550 nm, from that spectrum alone. The index leaves out the defects' absorption, below the Tauc gap or under 0.25 eV in r²SCAN. A nearly gapless cell's index can be a fifth from the others'.", "check_against_measurements": {"summary": "Against measurements on chalcogenide films and glasses, this method's mean error, and its root-mean-square error in a change, were: density 3% low and 4% (32 cases, and 1 with no value); Young's modulus 14% low and 20% (32 cases); index 7% high and 11% (18 cases); dielectric constant κ 4% high and 24% (8 cases, and 2 with no value); Tauc gap 22% low and 29% (27 cases). Over amorphous materials of all sorts, they were 1% high and 2% for 50 bond lengths, and 1% high and 13% for 53 coordination numbers. Between like materials the Tauc gap did no better than predicting no change. There were too few cases to judge dielectric constant κ. No formation energy or thermal conductivity was compared.", "properties": {"density": {"bar": "met", "least_change_taken_as_resolved": "10%"}, "Young's modulus": {"bar": "missed, with an error in a change of 20%, against a bar of 13% and 44% for predicting no change", "least_change_taken_as_resolved": "22%"}, "refractive index": {"bar": "missed, with an error in a change of 11%, against a bar of 3.5% and 22% for predicting no change", "least_change_taken_as_resolved": "13%"}, "mean bond length": {"bar": "missed, with an error in a change of 2.7% among films, against a bar of 2% and 22% for predicting no change", "least_change_taken_as_resolved": "4%"}, "mean coordination number": {"bar": "missed, with an error in a change of 13% (15% among films), against a bar of 10% and 69% for predicting no change", "least_change_taken_as_resolved": "17%"}}, "failed": {"Tauc gap, between like materials": "an error in a change of 29%, against a bar of 9% and 24% for predicting no change"}}, "atoms_in_the_cell": {"Sb": 10, "Se": 90}, "density_g_per_cm3": 4.451, "youngs_modulus_gpa": 13.4, "mean_bond_length_angstrom": 2.46, "formation_energy_ev_per_atom": 0.051, "bulk_modulus_gpa": 11.565, "shear_modulus_gpa": 5.127, "failures": [], "structure_from_the_learned_potential": {"cubic_cell_side_angstrom": 14.46, "positions_angstrom": {"Sb": [[7.632, 9.139, 6.737], [8.19, 8.188, 10.521], [13.009, 12.48, 13.078], [7.354, 10.338, 3.351], [10.367, 2.11, 0.925], [10.406, 5.381, 11.909], [11.472, 9.692, 8.544], [5.34, 4.402, 8.11], [6.007, 5.862, 13.327], [4.279, 0.758, 9.112]], "Se": [[3.619, 13.632, 11.753], [9.861, 3.382, 5.683], [5.641, 10.643, 7.504], [7.277, 14.307, 8.161], [4.228, 8.469, 1.96], [5.125, 12.157, 10.586], [4.821, 2.165, 6.73], [7.494, 5.523, 11.257], [5.59, 12.505, 6.045], [7.03, 1.302, 6.307], [6.549, 7.501, 8.377], [2.924, 5.063, 7.195], [10.705, 0.334, 8.172], [5.417, 2.416, 10.593], [10.36, 7.014, 9.662], [9.625, 5.217, 1.173], [10.73, 8.917, 6.084], [7.045, 3.92, 4.412], [11.874, 11.329, 2.602], [3.877, 6.54, 10.672], [4.702, 13.815, 0.59], [13.069, 8.956, 12.769], [2.262, 9.068, 3.033], [0.867, 11.701, 12.143], [0.413, 2.641, 3.244], [1.979, 1.955, 8.499], [6.549, 8.21, 4.496], [13.81, 0.564, 5.939], [0.774, 12.478, 1.538], [10.046, 12.696, 3.177], [9.114, 10.546, 9.013], [0.377, 13.064, 5.112], [1.524, 0.041, 0.648], [12.927, 5.676, 12.744], [6.888, 5.409, 6.226], [11.658, 10.464, 11.68], [7.86, 2.07, 1.816], [12.135, 14.092, 11.149], [9.395, 9.034, 2.2], [6.723, 11.493, 12.153], [3.157, 7.023, 5.976], [4.761, 4.36, 3.806], [13.391, 3.349, 13.059], [4.269, 2.466, 2.594], [0.846, 9.361, 1.172], [10.31, 14.076, 14.433], [0.753, 7.185, 0.342], [3.906, 8.899, 10.761], [0.758, 2.73, 10.382], [7.456, 0.04, 2.886], [0.532, 4.998, 9.899], [0.836, 2.282, 5.588], [13.887, 7.073, 6.667], [9.892, 9.718, 14.454], [13.242, 13.302, 2.548], [9.354, 3.152, 13.281], [2.038, 12.514, 6.697], [8.735, 12.536, 11.471], [11.093, 3.221, 10.484], [10.309, 6.153, 3.28], [6.903, 13.15, 1.031], [14.251, 12.082, 8.833], [8.973, 0.137, 12.527], [8.78, 1.261, 9.277], [0.647, 9.37, 11.662], [3.937, 9.069, 13.098], [0.248, 0.24, 13.133], [0.586, 3.738, 0.217], [2.519, 2.628, 13.693], [2.694, 8.804, 7.397], [13.964, 14.251, 9.706], [1.767, 6.019, 11.591], [13.267, 6.38, 1.386], [14.166, 6.277, 3.566], [10.114, 0.325, 5.943], [4.213, 3.591, 0.46], [1.44, 4.723, 3.27], [9.952, 4.938, 7.505], [5.348, 10.539, 1.722], [12.918, 8.69, 5.252], [6.232, 8.434, 13.452], [0.513, 8.262, 8.323], [9.182, 7.831, 13.253], [11.445, 4.334, 4.245], [12.466, 11.876, 7.344], [3.631, 12.251, 4.862], [11.937, 4.185, 8.52], [7.261, 5.378, 1.189], [9.638, 12.444, 5.481], [4.997, 0.61, 12.959]]}}, "structure_relaxed_by_dft": {"cubic_cell_side_angstrom": 14.59, "positions_angstrom": {"Sb": [[7.806, 9.582, 6.689], [8.511, 8.47, 10.444], [13.159, 12.531, 13.036], [7.254, 10.465, 3.279], [10.367, 2.186, 0.933], [10.453, 5.479, 12.017], [11.71, 9.949, 8.436], [5.166, 4.381, 8.35], [6.263, 6.123, 13.437], [4.15, 0.837, 9.074]], "Se": [[3.545, 13.879, 11.89], [9.833, 3.428, 5.851], [5.87, 11.239, 7.376], [7.217, 14.484, 8.2], [4.66, 8.074, 1.802], [5.232, 12.603, 10.635], [4.755, 2.236, 6.75], [7.759, 5.578, 11.376], [5.454, 12.468, 5.426], [6.936, 1.267, 6.325], [6.919, 7.854, 8.382], [2.709, 5.06, 7.431], [10.651, 0.228, 8.269], [5.348, 2.603, 10.449], [10.683, 7.129, 9.875], [9.695, 5.297, 1.262], [10.915, 9.118, 6.026], [6.881, 4.214, 4.53], [11.936, 11.258, 2.821], [4.461, 6.879, 10.424], [4.664, 13.958, 0.707], [13.172, 8.993, 12.793], [2.629, 8.089, 2.955], [0.955, 11.699, 12.302], [0.282, 2.66, 3.398], [1.904, 2.213, 8.59], [6.564, 8.412, 4.673], [14.06, 0.52, 6.086], [0.689, 12.348, 1.512], [10.071, 12.665, 3.225], [9.317, 10.714, 9.119], [0.535, 13.402, 4.931], [1.36, 14.471, 0.822], [13.048, 5.605, 12.564], [6.823, 5.517, 6.435], [11.861, 10.59, 11.675], [7.854, 2.146, 1.83], [12.207, 14.214, 11.19], [9.156, 8.819, 2.325], [6.724, 11.793, 12.24], [3.209, 7.054, 6.356], [4.606, 4.673, 3.893], [13.338, 3.303, 13.103], [4.282, 2.835, 2.517], [1.193, 9.055, 1.35], [10.338, 14.296, 14.565], [0.461, 7.176, 0.192], [4.033, 9.251, 10.758], [1.028, 2.867, 10.714], [7.523, 0.095, 2.866], [1.117, 5.184, 10.783], [0.782, 2.433, 5.757], [13.939, 7.036, 6.764], [10.292, 9.398, 0.343], [13.221, 13.21, 2.358], [9.355, 3.306, 13.428], [1.994, 12.154, 6.387], [8.775, 12.78, 11.6], [11.003, 3.281, 10.607], [10.381, 6.102, 3.413], [6.9, 13.264, 1.073], [14.426, 12.319, 8.886], [9.051, 0.261, 12.626], [8.774, 1.32, 9.262], [0.68, 9.364, 11.763], [4.249, 9.266, 13.062], [0.632, 0.053, 13.165], [0.131, 3.669, 0.38], [2.179, 2.686, 14.145], [2.466, 8.874, 7.661], [14.085, 14.444, 9.817], [3.106, 5.74, 11.948], [13.172, 6.598, 1.543], [14.27, 6.338, 3.619], [10.136, 0.36, 5.973], [4.006, 3.896, 0.394], [1.347, 4.717, 3.191], [10.128, 5.007, 7.61], [5.228, 10.357, 1.672], [13.168, 8.784, 5.388], [6.567, 8.695, 13.388], [0.391, 8.145, 8.551], [9.432, 7.909, 13.378], [11.405, 4.18, 4.286], [12.637, 12.151, 7.353], [3.467, 11.439, 4.687], [12.028, 4.155, 8.702], [7.306, 5.461, 1.193], [9.613, 12.622, 5.53], [4.779, 0.672, 13.312]]}}, "run_times": ["melt and quench on a learned NEP in LAMMPS, and an anneal on PET-MAD-S 1.6, 6 runs (100 atoms): 789 to 1,122 s each on 4 vCPUs (AMD EPYC).", "r²SCAN+rVV10 relaxation in VASP, 6 runs (100 atoms): 869 to 1,923 s each on 16 vCPUs (AMD EPYC, Intel Xeon).", "r²SCAN response to a field in VASP, 4 runs (100 atoms): 2,052 to 3,532 s each on 16 vCPUs (AMD EPYC).", "r²SCAN+rVV10 force constants in VASP, 4 runs (100 atoms): 689 to 1,038 s each on 16 vCPUs (AMD EPYC).", "r²SCAN+rVV10 elastic constants in VASP, 6 runs (100 atoms): 651 to 1,787 s each on 16 vCPUs (AMD EPYC, Intel Xeon).", "HSE06 levels in VASP, 4 runs (100 atoms): 193 to 284 s each on 16 vCPUs (AMD EPYC).", "r²SCAN optical spectrum in VASP, 4 runs (100 atoms): 451 to 544 s each on 16 vCPUs (AMD EPYC, Intel Xeon)."]}